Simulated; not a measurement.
{"formula": "C18H14N2O", "space_group": "C2/c", "property": "orbital make-up of the electronic states", "method": {"name": "r²SCAN+rVV10, with Löwdin's projections of the states", "program": "our DFT code", "known_error": "In our tests on 61 crystals, our DFT code and VASP agreed within 0.05 eV on a centre and 1 point on a share nine times in ten, but another choice of orbitals often changes a share by 10 to 60% of itself, and typically moves a centre by 0.1 eV, or by 0.3 for an early metal's d and 0.7 for a metal's p."}, "notes": ["Our DFT code projects the states on free atoms' orbitals, made orthogonal by Löwdin's method, and our own script averages over energy, so counts and shares are approximate.", "A shell's centre is the mean energy of the middle 80% of its filled states, over all its element's atoms, and its marks are the means around their 10% and 90% points. Its count includes its share of the bonds, so a formally empty shell has one too.", "Energies are from the valence-band top, and states are counted down to −12 eV. A shell may have gaps between its marks, so its centre is a mean and needn't be a level. Weight in a distant band can pull a mark far out, and the centre too.", "The shares of the highest filled and the lowest empty state are means over any states that are degenerate with them. Those within 0.3 eV can differ, since a flatter band nearby can outweigh that state.", "The rest of the states lies in shells that aren't named, such as most elements' outer s, or in no orbital, as between the atoms.", "The remaining notes are on the crystal's structure and ground state.", "In a crystal of molecules, the gap in r²SCAN+rVV10 was typically 35 to 45% narrower than by G₀W₀ in our tests."], "caution": "Some of these results are doubtful; see the notes after them.", "structure": {"cell": {"a": 31.42, "b": 5.924, "c": 7.105, "beta": 95.27}, "sites": [["C", "8f", 0.0198, 0.1071, 0.3047], ["C", "8f", 0.0308, 0.3306, 0.3338], ["C", "8f", 0.0693, 0.4193, 0.4261], ["C", "8f", 0.1205, 0.316, 0.015], ["C", "8f", 0.1269, 0.1134, 0.1154], ["C", "8f", 0.1561, 0.4515, 0.9877], ["C", "8f", 0.1677, 0.0484, 0.1869], ["C", "8f", 0.1967, 0.3853, 0.0593], ["C", "8f", 0.2028, 0.1838, 0.159], ["H", "8f", 0.0383, 0.0387, 0.8551], ["H", "8f", 0.0909, 0.2884, 0.4875], ["H", "8f", 0.0994, 0.0113, 0.14], ["H", "8f", 0.152, 0.3953, 0.4049], ["H", "8f", 0.1721, 0.1085, 0.7646], ["H", "8f", 0.2238, 0.4907, 0.0338], ["H", "8f", 0.2347, 0.1322, 0.2133], ["O", "4e", 0, 0.4687, 0.25], ["N", "8f", 0.0793, 0.3701, 0.937]], "relaxed_in": "r²SCAN+rVV10", "starting_structure": "a measured one from the Crystallography Open Database"}, "values": {"filled_shells": {"C 2p": {"electrons_per_atom": 2.8, "centre_eV": -4.98, "lower_mark_eV": -9.6, "upper_mark_eV": -1.2}, "H 1s": {"electrons_per_atom": 0.7, "centre_eV": -6.11, "lower_mark_eV": -10.0, "upper_mark_eV": -3.2}, "O 2p": {"electrons_per_atom": 4.2, "centre_eV": -5.89, "lower_mark_eV": -10.2, "upper_mark_eV": -2.5}, "N 2p": {"electrons_per_atom": 3.5, "centre_eV": -3.76, "lower_mark_eV": -8.8, "upper_mark_eV": -0.6}}, "shares_within_0.3_eV_of_the_valence_band_top_percent": {"C 2p": 74, "N 2p": 23, "the rest": 1}, "shares_within_0.3_eV_of_the_conduction_band_bottom_percent": {"C 2p": 65, "N 2p": 26, "O 2p": 5, "the rest": 3}, "shares_of_the_highest_filled_state_percent": {"C 2p": 74, "N 2p": 24, "the rest": 1}, "shares_of_the_lowest_empty_state_percent": {"C 2p": 67, "N 2p": 25, "O 2p": 5, "the rest": 3}}, "ground_state": {"method": "r²SCAN+rVV10", "program": "our DFT code", "energy_above_hull_meV_per_atom": 234, "magnetic_order": "none"}, "notes_on_the_results": {"notes": ["What a shell has below the lowest energy that is counted, as in the 2s bands of N, O and F, is left out, so its count can be short. That limit may run through a band here, so the marks and centres of O 2p may depend on it.", "The remaining notes are on the crystal's structure and ground state.", "Its volume ends 7% smaller than in the measured structure from which it began. The calculation leaves out thermal and zero-point expansion."]}, "run_times": {"this_property": ["Our DFT code, r²SCAN+rVV10 single point with density of states (70 atoms, 100 k-points, 800-point k-mesh for the density of states): 4.1 min on 16 vCPUs (AMD EPYC)."]}}